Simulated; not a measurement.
{"formula": "CsYb3Se4", "space_group": "P6_3/mmc", "property": "Bader charges", "method": {"name": "r²SCAN+rVV10, with Bader's analysis of the density", "program": "our DFT code", "known_error": "In our tests on over 100 crystals, our DFT code's and VASP's mean charges of an element differed by 0.01 e in the median, and by about 0.3 e at most, in perchlorates, where our DFT code's match a calculation with all the electrons."}, "notes": ["Sites are numbered by element in the order of the structure's list, and are given only where an element's atoms differ by 0.05 e or more.", "A Bader charge is not an oxidation state: in a salt it's usually smaller, and in an alloy it also counts how the atoms share the space.", "Our own script averages the atoms' charges, and gives any maximum of the density on a bond between two like atoms of a non-metal or metalloid to those atoms.", "Electrons between the atoms, as in an electride, count as an atom's unless the density has a maximum there.", "The values leave out spin–orbit coupling.", "The remaining notes are on the crystal's structure and ground state.", "r²SCAN binds trivalent Yb too weakly, by about 0.6 eV for each Yb atom beyond its usual error, and divalent YbCl₂ by 0.4, in our tests against measurement. It also puts Yb's filled 4f levels too high, which narrows the gap of a compound of divalent Yb or closes it.", "r²SCAN+rVV10 can give a metal moments that are too large, or that the real one lacks, and can choose the wrong order."], "caution": "The crystal's structure or ground state is in some doubt; see the notes after the results.", "structure": {"cell": {"a": 4.175, "c": 29.95}, "sites": [["Cs", "2c", "1/3", "2/3", 0.25], ["Yb", "2a", 0, 0, 0], ["Yb", "4f", "1/3", "2/3", 0.6148], ["Se", "4e", 0, 0, 0.1627], ["Se", "4f", "1/3", "2/3", 0.0546]], "relaxed_in": "r²SCAN+rVV10", "starting_structure": "a calculated one from the Materials Project"}, "values": {"mean_charges_e": {"Cs": 0.77, "Yb": 1.62, "Se": -1.4}, "charges_of_unlike_sites_e": {"Yb1": 1.58, "Yb2": 1.64, "Se1": -1.36, "Se2": -1.44}, "mean_basin_volumes_Å3": {"Cs": 36.3, "Yb": 16.3, "Se": 35.2}}, "ground_state": {"method": "r²SCAN+rVV10", "program": "our DFT code", "energy_above_hull_meV_per_atom": 0, "magnetic_order": "ferromagnetic", "kind_of_order_is_decided_in_this_method": false}, "notes_on_the_results": {"notes": ["The remaining notes are on the crystal's structure and ground state.", "The magnetic order is undecided, since the lowest states are too close to rank with confidence.", "The magnetic order is in doubt, since the runs that ranked the orders may have filled the orbitals differently.", "With an open 4f shell on Yb, the crystal may really have a gap: in our tests r²SCAN left none in NaYbS₂, to which HSE06 gave 2.2 eV."]}, "run_times": {"this_property": ["Our DFT code, r²SCAN+rVV10 single point with Bader charges (16 atoms, 288 k-points, spin-polarised): 97 s on 16 vCPUs (Intel Xeon)."]}}